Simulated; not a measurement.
{"formula": "KTlGa2Br8", "space_group": "R-3", "property": "refractive index and optical absorption", "method": {"name": "r²SCAN+rVV10 by independent particles, moved to HSE06's gap, without excitons, local fields, phonons or spin–orbit coupling", "program": "dft", "known_error": "In our tests on 54 crystals with direct gaps over 1.2 eV, it missed the refractive index measured below the gap by 3% on average, while Abbe numbers were about a quarter too high, and absorption near the edge was often only half the measured."}, "notes": ["If p, d or f levels of Tl form a band edge, spin–orbit coupling mixes them, which can shrink the spread between polarisations.", "The onsets share the error of HSE06's gap. In our tests on ten halides of Tl or Pb, HSE06 without spin–orbit coupling missed the measured gap by 0.3 eV on average, either way.", "In our tests on five halides of Tl or Pb, HSE06's gap with the coupling was 0.4 to 1.0 eV narrower than the measured one.", "The remaining notes are on the crystal's structure and ground state.", "Without spin–orbit coupling, the gap in r²SCAN+rVV10 of a halide of Tl or Pb is typically about 10% too narrow.", "With spin–orbit coupling a gap in r²SCAN+rVV10 is usually too narrow, so it needn't be nearer the real one than the gap without."], "caution": "Some of these results are doubtful; see the notes after them.", "values": {"refractive_index_at_long_wavelengths": 1.85, "electronic_permittivity": 3.41, "refractive_index_at_589_nm": 1.89, "birefringence_at_long_wavelengths": 0.003, "birefringence_at_589_nm": 0.002, "abbe_number": 28, "onset_of_direct_absorption_at_1_per_μm_eV": 4.93, "onset_above_band_gap_eV": 0.02, "onset_of_direct_absorption_at_10_per_μm_eV": 5.33, "direct_absorption_at_589_nm_per_μm": 0, "efficiency_of_an_ideal_solar_cell_0.5_μm_thick_by_direct_absorption_percent": 0.0}, "structure": {"cell": {"a": 6.963, "c": 28.502}, "sites": [["K", "3a", 0, 0, 0], ["Tl", "3b", 0, 0, 0.5], ["Ga", "6c", 0, 0, 0.2409], ["Br", "6c", 0, 0, 0.1595], ["Br", "18f", 0.0106, 0.3977, 0.065]], "relaxed_in": "r²SCAN+rVV10", "starting_structure": "a calculated one from the Alexandria database"}, "ground_state": {"method": "r²SCAN+rVV10", "program": "dft", "energy_above_hull_meV_per_atom": 17, "magnetic_order": "none"}, "notes_on_the_results": {"notes": ["Every transition is moved up by 0.76 eV, which makes the least direct gap 4.91 eV, as in HSE06. That is also its band gap.", "The transition across r²SCAN+rVV10's least direct gap, at Γ, is allowed: its Kane energy 2|p|²/m is 1.84 eV, as a mean over polarisations (2.8 across c and 0.00 along c). That is summed over the 2 transitions within about 0.03 eV of the lowest.", "Some polarisation reaches 1 per μm at 4.92 eV, and at 5.15 eV all of them do, a spread of 0.23 eV. By axis, it is first reached at 4.92 eV across c and 5.15 eV along c.", "Up to 12 eV, the mean ε₂, smoothed by 0.1 eV, has peaks of 4.5 at 6.4 eV, 6.4 at 8.3 eV and 4.1 at 10.5 eV.", "Spin–orbit coupling, which is left out, narrows the least direct gap by 0.15 eV, and may move the onsets by as much."]}, "run_times": {"this_property": ["HSE06 single point with band energies (12 atoms, 16 k-points, bands at 2 k-points): 17 s on 16 vCPUs (Intel Xeon).", "r²SCAN+rVV10 single point with independent-particle optics (12 atoms, 49 k-points, 121 bands, k·p interpolation between the k-points): 86 s on 4 vCPUs (Intel Xeon).", "r²SCAN+rVV10 single point with independent-particle optics (12 atoms, 49 k-points, 1 k-point for the optics, 33 empty bands): 66 s on 4 vCPUs (Intel Xeon).", "Together these used 15 vCPU-minutes."]}}